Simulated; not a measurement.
{"formula": "Mg2Zn2Al3", "space_group": "C2/m", "property": "Bader charges", "method": {"name": "r²SCAN, with Bader's analysis of the density", "program": "our DFT code", "known_error": "In our tests on over 100 crystals, our DFT code's and VASP's mean charges of an element differed by 0.01 e in the median, and by about 0.3 e at most, in perchlorates, where our DFT code's match a calculation with all the electrons."}, "notes": ["A Bader charge is not an oxidation state: in a salt it's usually smaller, and in an alloy it also counts how the atoms share the space.", "Our own script averages the atoms' charges, and gives any maximum of the density on a bond between two like atoms of a non-metal or metalloid to those atoms.", "Electrons between the atoms, as in an electride, count as an atom's unless the density has a maximum there."], "values": {"mean_charges_e": {"Mg": 1.55, "Zn": -1.69, "Al": 0.09}, "mean_basin_volumes_Å3": {"Mg": 6.8, "Zn": 27.0, "Al": 18.7}}, "structure": {"cell": {"a": 9.386, "b": 4.01, "c": 6.646, "beta": 97.97}, "sites": [["Mg", "4i", 0.376, 0, 0.654], ["Zn", "4i", 0.0885, 0, 0.6524], ["Al", "2a", 0, 0, 0], ["Al", "4i", 0.3106, 0, 0.1258]], "relaxed_in": "r²SCAN", "starting_structure": "a calculated one from the Alexandria database"}, "ground_state": {"method": "r²SCAN", "program": "our DFT code", "energy_above_hull_meV_per_atom": 65, "magnetic_order": "none"}, "run_times": {"this_property": ["Our DFT code, r²SCAN single point with Bader charges (7 atoms, 784 k-points): 11 s on 16 vCPUs (AMD EPYC)."]}}